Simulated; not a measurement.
{"formula": "GdTaO4", "space_group": "I4_1/a", "property": "orbital make-up of the electronic states", "method": {"name": "r²SCAN, with Löwdin's projections of the states", "program": "our DFT code", "known_error": "In our tests on 61 crystals, our DFT code and VASP agreed within 0.05 eV on a centre and 1 point on a share nine times in ten, but another choice of orbitals often changes a share by 10 to 60% of itself, and typically moves a centre by 0.1 eV, or by 0.3 for an early metal's d and 0.7 for a metal's p."}, "notes": ["Our DFT code projects the states on free atoms' orbitals, made orthogonal by Löwdin's method, and our own script averages over energy, so counts and shares are approximate.", "A shell's centre is the mean energy of the middle 80% of its filled states, over all its element's atoms, and its marks are the means around their 10% and 90% points. Its count includes its share of the bonds, so a formally empty shell has one too.", "What a shell has below the lowest energy that is counted, as in the 2s bands of N, O and F, is left out, so its count can be short.", "r²SCAN puts Gd's filled 4f states about 3 eV too high, and its empty ones too low.", "Energies are from the valence-band top, and states are counted down to −12 eV. A shell may have gaps between its marks, so its centre is a mean and needn't be a level. Weight in a distant band can pull a mark far out, and the centre too.", "The shares of the highest filled and the lowest empty state are means over any states that are degenerate with them. Those within 0.3 eV can differ, since a flatter band nearby can outweigh that state.", "The rest of the states lies in shells that aren't named, such as most elements' outer s, or in no orbital, as between the atoms. Most metals' empty p shells aren't projected on, so their neighbours' counts and shares take in part of that weight.", "The d shell of Gd is wide enough to take in part of the neighbours' states, so its weight in the filled states can be too high.", "These states are calculated without spin–orbit coupling, which would split Gd 4f and Ta 5d.", "The remaining notes are on the crystal's structure and ground state.", "In a wide-gap oxide of Ti, V, Nb, Ta, Mo or W, the gap in r²SCAN is typically 0 to 15% below the measured edge of absorption, by our tests.", "r²SCAN can choose the wrong magnetic order, or give one to a crystal that really has none."], "values": {"filled_shells": {"Gd 5d": {"electrons_per_atom": 1.1, "centre_eV": -2.86, "lower_mark_eV": -4.2, "upper_mark_eV": -1.0}, "Gd 4f": {"electrons_per_atom": 7.1, "centre_eV": -1.98, "lower_mark_eV": -2.5, "upper_mark_eV": -1.4}, "Ta 5d": {"electrons_per_atom": 2.4, "centre_eV": -3.28, "lower_mark_eV": -4.2, "upper_mark_eV": -1.6}, "O 2p": {"electrons_per_atom": 4.9, "centre_eV": -2.1, "lower_mark_eV": -3.9, "upper_mark_eV": -0.4}}, "shares_within_0.3_eV_of_the_valence_band_top_percent": {"O 2p": 94, "Gd 4f": 2, "Gd 5d": 1, "Ta 5d": 1, "the rest": 2}, "shares_within_0.3_eV_of_the_conduction_band_bottom_percent": {"Gd 4f": 83, "Ta 5d": 11, "O 2p": 2, "Gd 5d": 2, "the rest": 1}, "shares_of_the_highest_filled_state_percent": {"O 2p": 97, "Gd 4f": 1, "the rest": 1}, "shares_of_the_lowest_empty_state_percent": {"Gd 4f": 43, "Ta 5d": 37, "Gd 5d": 12, "O 2p": 6, "the rest": 2}}, "structure": {"origin_choice": 2, "cell": {"a": 5.25, "c": 11.115}, "sites": [["Gd", "4a", 0, 0.25, 0.125], ["Ta", "4b", 0, 0.25, 0.625], ["O", "16f", 0.175, 0.0033, 0.7146]], "relaxed_in": "r²SCAN", "starting_structure": "a guess, made by putting other elements into another crystal's structure, and relaxing or resizing it with learned potentials"}, "ground_state": {"method": "r²SCAN", "program": "our DFT code", "energy_above_hull_meV_per_atom": 16, "magnetic_order": "antiferromagnetic"}, "notes_on_the_results": {"notes": ["The remaining notes are on the crystal's structure and ground state.", "The crystal lies 16 meV per atom above another structure of this formula, one from the Materials Project in space group P2/c."]}, "run_times": {"this_property": ["Our DFT code, r²SCAN single point with density of states (12 atoms, 6×6×6 k-mesh, 12×12×12 k-mesh for the density of states, spin-polarised): 51 s on 16 vCPUs (AMD EPYC)."]}}